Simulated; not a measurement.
{"formula": "Sr2MnPd3Ge4", "space_group": "P-4m2", "property": "electric field gradients and quadrupole couplings", "method": {"name": "r²SCAN", "program": "our DFT code", "known_error": "In our tests on 74 crystals, none a known magnet or with a U, 83 quadrupole couplings lay typically 10% from the measured ones, but small ones can be far off, and in four salts with nearly degenerate d orbitals Fe's Mössbauer splittings were mostly 1.6 to 3 times too large."}, "notes": ["The gradients are for atoms at rest. Vzz is the tensor's principal value of largest size. A coupling is the size of eQVzz/h, for the isotope's tabulated quadrupole moment Q (Stone, IAEA, INDC(NDS)-0833, 2021). A site's number counts its element's sites in the structure's order.", "The gradients are those of the magnetic state, whose order, uneven filling of the orbitals or slight distortion can give a site a gradient or an asymmetry that the structure's symmetry forbids. Where it makes a site's atoms differ, the largest is given. An NQR line leaves out the hyperfine field of that order, which would split it.", "The remaining notes are on the crystal's structure and ground state.", "r²SCAN can give a metal moments that are too large, or that the real one lacks, and can choose the wrong order."], "caution": "Some of these results are doubtful; see the notes after them.", "structure": {"cell": {"a": 4.367, "c": 10.457}, "sites": [["Sr", "2g", 0, 0.5, 0.2533], ["Mn", "1a", 0, 0, 0], ["Pd", "1b", 0.5, 0.5, 0], ["Pd", "2g", 0, 0.5, 0.6247], ["Ge", "1c", 0.5, 0.5, 0.5], ["Ge", "1d", 0, 0, 0.5], ["Ge", "2g", 0, 0.5, 0.8719]], "relaxed_in": "r²SCAN", "starting_structure": "a calculated one from the Alexandria database"}, "values": {"sites": {"Sr": {"Vzz_1e21_V_per_m2": 1.61, "asymmetry": 0.05, "isotope": "87Sr", "quadrupole_coupling_size_MHz": 11.9, "highest_NQR_line_MHz": 1.98}, "Mn": {"Vzz_1e21_V_per_m2": 1.99, "asymmetry": 0.0, "Vzz_axis": "along c", "isotope": "55Mn", "quadrupole_coupling_size_MHz": 15.9, "highest_NQR_line_MHz": 4.76}, "Pd1": {"Vzz_1e21_V_per_m2": 3.18, "asymmetry": 0.0, "isotope": "105Pd", "quadrupole_coupling_size_MHz": 50.7, "highest_NQR_line_MHz": 15.2}, "Pd2": {"Vzz_1e21_V_per_m2": -1.96, "asymmetry": 0.1, "isotope": "105Pd", "quadrupole_coupling_size_MHz": 31.3, "highest_NQR_line_MHz": 9.36}, "Ge1": {"Vzz_1e21_V_per_m2": -9.3, "asymmetry": 0.0, "isotope": "73Ge", "quadrupole_coupling_size_MHz": 44.1, "highest_NQR_line_MHz": 7.35}, "Ge2": {"Vzz_1e21_V_per_m2": -10.5, "asymmetry": 0.0, "isotope": "73Ge", "quadrupole_coupling_size_MHz": 50.0, "highest_NQR_line_MHz": 8.33}, "Ge3": {"Vzz_1e21_V_per_m2": -6.44, "asymmetry": 0.02, "isotope": "73Ge", "quadrupole_coupling_size_MHz": 30.5, "highest_NQR_line_MHz": 5.09}}}, "ground_state": {"method": "r²SCAN", "program": "our DFT code", "energy_above_hull_meV_per_atom": 37, "magnetic_order": "ferromagnetic", "kind_of_order_is_decided_in_this_method": false}, "notes_on_the_results": {"notes": ["By Löwdin's projections, Mn's d orbitals hold 5.52 electrons, and dxy + dx²−y² − (dxz + dyz)/2 − dz² is +0.05, with z along the axis of Vzz. These counts move charge from anions to cations, so they compare only between sites with like neighbours, and to about 0.03 electron. A positive imbalance makes Vzz more positive, but uneven p orbitals, which aren't counted, often outweigh it.", "The gradient at Pd1 and Pd2 is what is left of large parts that cancel. In our repeats of gradients over 0.3 × 10²¹ V/m² that passed our other checks, our DFT code's and VASP's sizes differed by over a quarter at 3 of 36 sites of Pd and 12 of 55 of Pt.", "At Sr, Pd1, Pd2, Ge1, Ge2 and Ge3, a coarser mesh of k-points may change the gradient by up to a quarter, or by 0.04 × 10²¹ V/m² where it is small.", "The remaining notes are on the crystal's structure and ground state.", "The magnetic order is undecided, since the lowest states are too close to rank with confidence."]}, "run_times": {"this_property": ["Our DFT code, r²SCAN single point with electric field gradients, 2 runs (10 atoms, spin-polarised): 57 s (968 k-points) and 1.7 min (1,960 k-points) on 16 vCPUs (AMD EPYC).", "Our DFT code, r²SCAN single point (10 atoms, 512 k-points, spin-polarised): 44 s on 16 vCPUs (AMD EPYC).", "Together these used 54 vCPU-minutes."]}}